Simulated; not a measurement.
{"formula": "HfZrSb", "space_group": "I4/mmm", "property": "electric field gradients and quadrupole couplings", "method": {"name": "r²SCAN", "program": "dft", "known_error": "In our tests on 74 crystals, 83 quadrupole couplings of various elements lay typically 10% from the measured ones, and within 25% four times in five, though small ones can be far off."}, "notes": ["The gradients are for atoms at rest. Vzz is the tensor's principal value of largest size. A coupling is the size of eQVzz/h, for the isotope's tabulated quadrupole moment Q (Stone, IAEA, INDC(NDS)-0833, 2021).", "Spin–orbit coupling is left out, which can move the gradients at and beside Hf and Sb. In our tests it moved some heavy elements' by next to nothing, and Bi's in Bi₂Se₃ by over half."], "caution": "Some of these results are doubtful; see the notes after them.", "values": {"sites": {"Hf": {"Vzz_1e21_V_per_m2": -23.7, "asymmetry": 0.0, "isotope": "177Hf", "quadrupole_coupling_size_MHz": 1933, "highest_NQR_line_MHz": 414}, "Zr": {"Vzz_1e21_V_per_m2": -4.79, "asymmetry": 0.87, "isotope": "91Zr", "quadrupole_coupling_size_MHz": 20.4, "highest_NQR_line_MHz": 5.5}, "Sb": {"Vzz_1e21_V_per_m2": -2.97, "asymmetry": 0.0, "Vzz_axis": "along c (towards a neighbouring Hf)", "isotope": "121Sb", "quadrupole_coupling_size_MHz": 39.0, "highest_NQR_line_MHz": 11.7}}}, "structure": {"cell": {"a": 4.136, "c": 15.623}, "sites": [["Hf", "4e", 0, 0, 0.1741], ["Zr", "4c", 0, 0.5, 0], ["Sb", "4e", 0, 0, 0.359]], "relaxed_in": "r²SCAN", "starting_structure": "a calculated one from the Alexandria database"}, "ground_state": {"method": "r²SCAN", "program": "dft", "energy_above_hull_meV_per_atom": 61, "magnetic_order": "none"}, "notes_on_the_results": {"notes": ["By Löwdin's projections, Sb's p orbital along the axis of Vzz holds 1.26 electrons, and the two across it 1.24 each on average. These counts move charge from anions to cations, so they compare only between sites with like neighbours, and to about 0.03 electron. In our tests an imbalance of under 0.2 electron followed the gradient poorly.", "At Hf and Zr, a coarser mesh of k-points may change the gradient by up to a quarter, or by 0.04 × 10²¹ V/m² where it is small.", "Where the asymmetry is near 1, Vzz's sign and axis say little.", "The remaining notes are on the crystal's structure and ground state.", "Another structure of this formula, one from Alexandria in space group Pnma, lies 57 meV per atom below the crystal."]}, "run_times": {"this_property": ["r²SCAN single point with electric field gradients (6 atoms, 3,087 k-points): 16 s on 16 vCPUs (Intel Xeon).", "r²SCAN single point with electric field gradients (6 atoms, 1,600 k-points): 33 s on 4 vCPUs (Intel Xeon).", "r²SCAN single point (6 atoms, 800 k-points): 51 s on 4 vCPUs (Intel Xeon).", "Together these used 9.9 vCPU-minutes."]}}